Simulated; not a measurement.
{"formula": "LiSrN", "space_group": "P4_2/mmc", "property": "surface energy and band edges", "of": {"face": "(1 0 0)", "termination": "half a plane of Sr2N, with Li2N at 1.96 Å beneath it as cut"}, "method": {"name": "r²SCAN on a slab, with HSE06 for the band edges that are marked so", "program": "dft", "known_error": "In our tests on ten faces, ionisation energies were on average 0.4 eV off in HSE06 and 0.8 in r²SCAN, and up to 1.1 and 1.7 too low (MgO), and seven faces' affinities 0.3 and 0.4 eV off on average, and up to 0.9 and 1.2; the surface energy is untested."}, "notes": ["The band edges are the crystal's own, and leave out the face's states in the gap.", "The cut leaves half of one plane on each side, and a face that ends in a whole plane can have very different values.", "The cut breaks 7.2 Sr–N (2.63 Å) and 3.6 Li–N (1.96 Å) bonds per nm², for the two new faces together.", "The slab is bare and stoichiometric. A learned potential (PET-OMat) chose its cut and starting positions, from which r²SCAN relaxed it, with its middle held. A reconstruction may have been missed."], "caution": "Some of these results are doubtful; see the notes after them.", "values": {"surface_energy_J_per_m2": 0.86, "ionisation_energy_eV": 1.85, "electron_affinity_eV": 1.22, "ionisation_energy_hse06_eV": 2.19, "electron_affinity_hse06_eV": 1.05, "gap_at_face_eV": 0.22, "empty_surface_states_below_conduction_bottom_eV": 0.41, "tensile_surface_stress_averaged_over_directions_N_per_m": 1.1, "outer_atoms_move_out_from_slab_middle_A": {"Sr": -0.1, "N": -0.27}}, "structure": {"cell": {"a": 3.911, "c": 7.059}, "sites": [["Li", "2a", 0, 0, 0], ["Sr", "2f", 0.5, 0.5, 0.25], ["N", "2c", 0, 0.5, 0]], "relaxed_in": "r²SCAN", "starting_structure": "a calculated one from the Materials Project", "slab": {"atoms": 72, "thickness_A": 23.5, "surface_cell": {"a": 3.91, "b": 14.12, "gamma": 90.0}}}, "ground_state": {"method": "r²SCAN", "program": "dft", "energy_above_hull_meV_per_atom": 0, "magnetic_order": "none"}, "notes_on_the_results": {"notes": ["Those differ slightly, which adds to the error of any difference between the runs, and can by itself fail a check.", "Another cut of this face gives 0.82 J/m².", "The remaining notes are on the crystal's structure and ground state.", "At its size, the gap in r²SCAN is typically 20 to 40% too narrow, by our tests, and can be under half the real one."]}, "run_times": {"this_property": ["The learned potential PET-OMat, first guess at the structure, which DFT may not use (6 atoms): 6 s on 4 vCPUs (AMD EPYC).", "The learned potential PET-OMat, screening and relaxations of candidate slabs, 3 runs (at most 128 atoms): from 54 s (1 face) to 9.3 min (12 faces) on 16 vCPUs (AMD EPYC), summing to 12 min.", "r²SCAN single point, 14 runs: from 16 s (12 atoms, 980 k-points) to 76 s (42 atoms, 98 k-points, cell with vacuum) on 16 vCPUs (AMD EPYC), summing to 8.8 min.", "r²SCAN single point, 7 runs: from 8 s (6 atoms, 288 k-points) to 33 s (6 atoms, 1,862 k-points) on 4 vCPUs (AMD EPYC), summing to 2.1 min.", "r²SCAN relaxation in a fixed cell, 9 runs (cell with vacuum): from 18 s (24 atoms, 18 k-points, 5 steps) to 91 s (72 atoms, 12 k-points, 7 steps) on 16 vCPUs (AMD EPYC), summing to 7.0 min.", "r²SCAN single point with band energies, 3 runs (16 k-points, bands at 21 k-points, cell with vacuum): from 58 s (72 atoms) to 1.9 min (84 atoms) on 16 vCPUs (AMD EPYC), summing to 4.5 min.", "r²SCAN single point with band energies, 2 runs (6 atoms, bands at 1 k-point): 6 s (128 k-points) and 6 s (216 k-points) on 4 vCPUs (AMD EPYC).", "HSE06 single point (6 atoms, 128 k-points): 6 s on 16 vCPUs (AMD EPYC).", "HSE06 single point, 3 runs (cell with vacuum): from 94 s (60 atoms, 5 k-points) to 2.3 min (48 atoms, 10 k-points) on 16 vCPUs (AMD EPYC), summing to 5.8 min.", "r²SCAN single point, 2 runs (98 k-points, cell with vacuum): 46 s (24 atoms) and 76 s (36 atoms) on 16 vCPUs (AMD EPYC).", "HSE06 single point (24 atoms, 18 k-points, cell with vacuum): 6.1 min on 16 vCPUs (AMD EPYC).", "Together these used 13 vCPU-hours.", "These runs were for 6 cuts of its faces together."]}}